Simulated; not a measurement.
{"formula": "C4H12BrP", "space_group": "P6_3mc", "property": "Bader charges", "method": {"name": "r²SCAN+rVV10, with Bader's analysis of the density", "program": "our DFT code", "known_error": "In our tests on over 100 crystals, our DFT code's and VASP's mean charges of an element differed by 0.01 e in the median, and by about 0.3 e at most, in perchlorates, where our DFT code's match a calculation with all the electrons."}, "notes": ["A Bader charge is not an oxidation state: in a salt it's usually smaller, and in an alloy it also counts how the atoms share the space.", "Our own script averages the atoms' charges, and gives any maximum of the density on a bond between two like atoms of a non-metal or metalloid to those atoms.", "The remaining notes are on the crystal's structure and ground state.", "In a crystal of molecules, the gap in r²SCAN+rVV10 was typically 35 to 45% narrower than by G₀W₀ in our tests."], "values": {"mean_charges_e": {"C": -0.8, "H": 0.09, "P": 2.88, "Br": -0.79}, "mean_basin_volumes_Å3": {"C": 13.4, "H": 6.5, "P": 6.0, "Br": 42.5}}, "structure": {"cell": {"a": 6.968, "c": 9.655}, "sites": [["C", "2b", "1/3", "2/3", 0], ["C", "6c", 0.1935, 0.8065, 0.2454], ["H", "6c", 0.1944, 0.8056, 0.3586], ["H", "6c", 0.4187, 0.5813, 0.9628], ["H", "12d", 0.0238, 0.3065, 0.2062], ["P", "2b", "1/3", "2/3", 0.1854], ["Br", "2b", "1/3", "2/3", 0.5936]], "relaxed_in": "r²SCAN+rVV10", "starting_structure": "a measured one from the Crystallography Open Database"}, "ground_state": {"method": "r²SCAN+rVV10", "program": "our DFT code", "energy_above_hull_meV_per_atom": 0, "magnetic_order": "none"}, "notes_on_the_results": {"notes": ["The basins leave out 11% of the cell, where the density is under 0.001 electrons per bohr³.", "The remaining notes are on the crystal's structure and ground state.", "Its volume ends 5% smaller than in the measured structure from which it began. The calculation leaves out thermal and zero-point expansion."]}, "run_times": {"this_property": ["Our DFT code, r²SCAN+rVV10 single point with Bader charges (36 atoms, 108 k-points): 14 s on 16 vCPUs (AMD EPYC)."]}}